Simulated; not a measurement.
{"material": "amorphous Al₀.₉Lu₀.₁O₁.₅ on GaN", "family": "amorphous insulators on GaN and silicon carbide", "design": {"channel": "GaN", "host": "Al", "guest": "Lu", "share": 0.1, "nitrogen": 0}, "what": "one periodic stack of amorphous Al₀.₉Lu₀.₁O₁.₅ and GaN(0001), with two interfaces", "formula": "Al45Ga120Lu5H18N120O84", "method": "Quenched from the melt with the learned potential PET-MAD, and partly relaxed in r²SCAN with the channel's inner planes held. The barriers use this stack's line-up, HSE06 edges for the channel, and dielectric-dependent PBE0 edges for the vibrating glass. The channel is two mirrored halves, whose backs are capped with hydrogen and face each other across a gap.", "check_against_measurements": {"summary": "Barriers for holes were compared with 18 photoemission values from three groups, mostly of simple oxides on GaN. A change of insulator within one group's values was 0.63 eV off, against 1.03 eV for predicting no change, but among the metal oxides alone it was hardly better than predicting no change. Barriers for electrons failed the same check (1.6 eV off, no better than no change), and oxynitrides, the interface's own dipole and the other properties are unchecked.", "properties": {"barrier for holes": {"bar": "missed, with an error in a change of 0.63 eV, where 0.5 was allowed and predicting no change gives 1.03", "least_change_taken_as_resolved": "0.65 eV"}}, "failed": {"barrier for electrons": "an error in a change of 1.63 eV, against a bar of 0.50 and 1.60 for predicting no change"}}, "known_limit": "Against 12 measured cases on GaN and SiC, ten of this method's conduction edges were within about 0.8 eV, as often high as low. MgO's was about 3 eV too low, and that of an oxide of Al and Ti 1.5 eV too high. So a change in the barrier for electrons between insulators was no better than predicting none.", "caveats": ["By our own rule, a cell is partly crystallised if its cations' strongest Bragg peak is over half a perfect crystal's. Glassy ones have 0.15 to 0.4 of it, and some lie between.", "The hybrid's gaps of these glasses can miss those of real films by about 2 eV either way. Silica's is 9.9 eV against a measured 8.9 (Afanas'ev and Stesmans, 2000), and MgO's barriers on GaN are 2.3 eV for holes and 0.1 for electrons, against a measured 1.2 and 2.8 (Supardan and colleagues, 2019)."], "against_photoemission": "This very pair wasn't compared. In the check's Al₂O₃ on GaN, the insulator's conduction edge over the channel's valence edge is 0.13 eV above the median of 3 series of measurements (whose values span 0.8 eV), and the barrier for holes is within 0.1 eV of the median of 2 series of measurements (whose values span 0.8 eV). This design may miss by another amount.", "quench_ps": 13.8, "partly_crystallised": false, "strongest_bragg_peak_of_the_cations": 0.192, "barriers_ev": {"electrons": 2.369, "holes": 1.316}, "r2scan_gap_at_one_k_point_ev": 2.092, "largest_force_left_ev_angstrom": 0.038, "structure_from_learned_potential": {"lattice_angstrom": [[9.567, 5.524, 0.0], [-9.567, 5.524, 0.0], [0.0, 0.0, 45.857]], "sites_fractional": [["Ga", 0.9911, 0.4891, 0.6153], ["Ga", 0.1614, 0.8287, 0.6088], ["Ga", 0.9942, 0.9929, 0.6111], ["Ga", 0.1631, 0.3391, 0.6129], ["Ga", 0.3268, 0.661, 0.6118], ["Ga", 0.3231, 0.1633, 0.6148], ["Ga", 0.5056, 0.4972, 0.6121], ["Ga", 0.6595, 0.8273, 0.6093], ["Ga", 0.4932, 0.9963, 0.6116], ["Ga", 0.6589, 0.3224, 0.6097], ["Ga", 0.8303, 0.6651, 0.6118], ["Ga", 0.8302, 0.1573, 0.6076], ["N", 0.157, 0.656, 0.5988], ["N", 0.3278, 0.0009, 0.5978], ["N", 0.1608, 0.1669, 0.6003], ["N", 0.3384, 0.4998, 0.5984], ["N", 0.4929, 0.8306, 0.5973], ["N", 0.492, 0.3248, 0.5987], ["N", 0.6658, 0.6637, 0.5968], ["N", 0.8302, 0.9916, 0.5961], ["N", 0.6615, 0.1571, 0.5962], ["N", 0.8271, 0.4945, 0.5991], ["N", 0.996, 0.8293, 0.5968], ["N", 0.9938, 0.33, 0.5972], ["Ga", 0.165, 0.664, 0.5555], ["Ga", 0.3333, 0.0013, 0.5552], ["Ga", 0.1665, 0.1673, 0.5561], ["Ga", 0.3347, 0.5004, 0.5557], ["Ga", 0.4989, 0.8334, 0.5549], ["Ga", 0.4983, 0.3321, 0.5555], ["Ga", 0.6667, 0.6659, 0.5547], ["Ga", 0.8332, 0.9987, 0.5541], ["Ga", 0.6656, 0.165, 0.5542], ["Ga", 0.8335, 0.4997, 0.5559], ["Ga", 0.999, 0.8327, 0.5546], ["Ga", 0.0, 0.3343, 0.555], ["N", 0.0, 0.5, 0.5413], ["N", 0.1667, 0.8333, 0.5413], ["N", 0.0, 0.0, 0.5413], ["N", 0.1667, 0.3333, 0.5413], ["N", 0.3333, 0.6667, 0.5413], ["N", 0.3333, 0.1667, 0.5413], ["N", 0.5, 0.5, 0.5413], ["N", 0.6667, 0.8333, 0.5413], ["N", 0.5, 0.0, 0.5413], ["N", 0.6667, 0.3333, 0.5413], ["N", 0.8333, 0.6667, 0.5413], ["N", 0.8333, 0.1667, 0.5413], ["Ga", 0.0, 0.5, 0.4986], ["Ga", 0.1667, 0.8333, 0.4986], ["Ga", 0.0, 0.0, 0.4986], ["Ga", 0.1667, 0.3333, 0.4986], ["Ga", 0.3333, 0.6667, 0.4986], ["Ga", 0.3333, 0.1667, 0.4986], ["Ga", 0.5, 0.5, 0.4986], ["Ga", 0.6667, 0.8333, 0.4986], ["Ga", 0.5, 0.0, 0.4986], ["Ga", 0.6667, 0.3333, 0.4986], ["Ga", 0.8333, 0.6667, 0.4986], ["Ga", 0.8333, 0.1667, 0.4986], ["N", 0.1667, 0.6667, 0.4846], ["N", 0.3333, 1.0, 0.4846], ["N", 0.1667, 0.1667, 0.4846], ["N", 0.3333, 0.5, 0.4846], ["N", 0.5, 0.8333, 0.4846], ["N", 0.5, 0.3333, 0.4846], ["N", 0.6667, 0.6667, 0.4846], ["N", 0.8333, 1.0, 0.4846], ["N", 0.6667, 0.1667, 0.4846], ["N", 0.8333, 0.5, 0.4846], ["N", 0.0, 0.8333, 0.4846], ["N", 1.0, 0.3333, 0.4846], ["Ga", 0.1667, 0.6667, 0.4419], ["Ga", 0.3333, 1.0, 0.4419], ["Ga", 0.1667, 0.1667, 0.4419], ["Ga", 0.3333, 0.5, 0.4419], ["Ga", 0.5, 0.8333, 0.4419], ["Ga", 0.5, 0.3333, 0.4419], ["Ga", 0.6667, 0.6667, 0.4419], ["Ga", 0.8333, 1.0, 0.4419], ["Ga", 0.6667, 0.1667, 0.4419], ["Ga", 0.8333, 0.5, 0.4419], ["Ga", 0.0, 0.8333, 0.4419], ["Ga", 1.0, 0.3333, 0.4419], ["N", 0.0, 0.5, 0.428], ["N", 0.1667, 0.8333, 0.428], ["N", 0.0, 0.0, 0.428], ["N", 0.1667, 0.3333, 0.428], ["N", 0.3333, 0.6667, 0.428], ["N", 0.3333, 0.1667, 0.428], ["N", 0.5, 0.5, 0.428], ["N", 0.6667, 0.8333, 0.428], ["N", 0.5, 0.0, 0.428], ["N", 0.6667, 0.3333, 0.428], ["N", 0.8333, 0.6667, 0.428], ["N", 0.8333, 0.1667, 0.428], ["Ga", 0.0, 0.5, 0.3853], ["Ga", 0.1667, 0.8333, 0.3853], ["Ga", 0.0, 0.0, 0.3853], ["Ga", 0.1667, 0.3333, 0.3853], ["Ga", 0.3333, 0.6667, 0.3853], ["Ga", 0.3333, 0.1667, 0.3853], ["Ga", 0.5, 0.5, 0.3853], ["Ga", 0.6667, 0.8333, 0.3853], ["Ga", 0.5, 0.0, 0.3853], ["Ga", 0.6667, 0.3333, 0.3853], ["Ga", 0.8333, 0.6667, 0.3853], ["Ga", 0.8333, 0.1667, 0.3853], ["N", 0.1667, 0.6667, 0.3713], ["N", 0.3333, 1.0, 0.3713], ["N", 0.1667, 0.1667, 0.3713], ["N", 0.3333, 0.5, 0.3713], ["N", 0.5, 0.8333, 0.3713], ["N", 0.5, 0.3333, 0.3713], ["N", 0.6667, 0.6667, 0.3713], ["N", 0.8333, 1.0, 0.3713], ["N", 0.6667, 0.1667, 0.3713], ["N", 0.8333, 0.5, 0.3713], ["N", 0.0, 0.8333, 0.3713], ["N", 1.0, 0.3333, 0.3713], ["H", 0.3333, 1.0, 0.3491], ["H", 0.1667, 0.1667, 0.3491], ["H", 0.3333, 0.5, 0.3491], ["H", 0.5, 0.8333, 0.3491], ["H", 0.6667, 0.6667, 0.3491], ["H", 0.6667, 0.1667, 0.3491], ["H", 0.8333, 0.5, 0.3491], ["H", 0.0, 0.8333, 0.3491], ["H", 1.0, 0.3333, 0.3491], ["Ga", 0.0036, 0.4954, 0.0013], ["Ga", 0.1707, 0.8351, 0.0018], ["Ga", 0.0046, 0.9969, 0.0025], ["Ga", 0.1716, 0.333, 0.9998], ["Ga", 0.3344, 0.6636, 0.998], ["Ga", 0.3387, 0.1799, 0.9999], ["Ga", 0.5102, 0.5168, 0.0008], ["Ga", 0.6684, 0.8286, 0.9966], ["Ga", 0.5041, 0.001, 0.0008], ["Ga", 0.674, 0.3341, 0.9981], ["Ga", 0.8428, 0.6662, 0.0001], ["Ga", 0.8441, 0.1645, 0.9994], ["N", 0.1705, 0.6663, 0.0135], ["N", 0.3386, 0.0084, 0.013], ["N", 0.1697, 0.1684, 0.0144], ["N", 0.334, 0.4996, 0.0141], ["N", 0.5014, 0.8306, 0.0124], ["N", 0.5098, 0.3437, 0.0123], ["N", 0.6823, 0.6742, 0.0146], ["N", 0.8354, 0.996, 0.0143], ["N", 0.6743, 0.1671, 0.0126], ["N", 0.8375, 0.4974, 0.0142], ["N", 0.0055, 0.8314, 0.0156], ["N", 0.0066, 0.3324, 0.0148], ["Ga", 0.1675, 0.6663, 0.0565], ["Ga", 0.3341, 0.0016, 0.0564], ["Ga", 0.167, 0.1673, 0.0569], ["Ga", 0.3329, 0.5, 0.0566], ["Ga", 0.5006, 0.8322, 0.0557], ["Ga", 0.5022, 0.3354, 0.0559], ["Ga", 0.6696, 0.6689, 0.0566], ["Ga", 0.8327, 0.999, 0.0563], ["Ga", 0.6686, 0.1675, 0.056], ["Ga", 0.8335, 0.4997, 0.0565], ["Ga", 1.0, 0.8325, 0.0574], ["Ga", 0.0008, 0.3327, 0.0569], ["N", 0.0, 0.5, 0.0706], ["N", 0.1667, 0.8333, 0.0706], ["N", 0.0, 0.0, 0.0706], ["N", 0.1667, 0.3333, 0.0706], ["N", 0.3333, 0.6667, 0.0706], ["N", 0.3333, 0.1667, 0.0706], ["N", 0.5, 0.5, 0.0706], ["N", 0.6667, 0.8333, 0.0706], ["N", 0.5, 0.0, 0.0706], ["N", 0.6667, 0.3333, 0.0706], ["N", 0.8333, 0.6667, 0.0706], ["N", 0.8333, 0.1667, 0.0706], ["Ga", 0.0, 0.5, 0.1133], ["Ga", 0.1667, 0.8333, 0.1133], ["Ga", 0.0, 0.0, 0.1133], ["Ga", 0.1667, 0.3333, 0.1133], ["Ga", 0.3333, 0.6667, 0.1133], ["Ga", 0.3333, 0.1667, 0.1133], ["Ga", 0.5, 0.5, 0.1133], ["Ga", 0.6667, 0.8333, 0.1133], ["Ga", 0.5, 0.0, 0.1133], ["Ga", 0.6667, 0.3333, 0.1133], ["Ga", 0.8333, 0.6667, 0.1133], ["Ga", 0.8333, 0.1667, 0.1133], ["N", 0.1667, 0.6667, 0.1272], ["N", 0.3333, 1.0, 0.1272], ["N", 0.1667, 0.1667, 0.1272], ["N", 0.3333, 0.5, 0.1272], ["N", 0.5, 0.8333, 0.1272], ["N", 0.5, 0.3333, 0.1272], ["N", 0.6667, 0.6667, 0.1272], ["N", 0.8333, 1.0, 0.1272], ["N", 0.6667, 0.1667, 0.1272], ["N", 0.8333, 0.5, 0.1272], ["N", 0.0, 0.8333, 0.1272], ["N", 1.0, 0.3333, 0.1272], ["Ga", 0.1667, 0.6667, 0.1699], ["Ga", 0.3333, 1.0, 0.1699], ["Ga", 0.1667, 0.1667, 0.1699], ["Ga", 0.3333, 0.5, 0.1699], ["Ga", 0.5, 0.8333, 0.1699], ["Ga", 0.5, 0.3333, 0.1699], ["Ga", 0.6667, 0.6667, 0.1699], ["Ga", 0.8333, 1.0, 0.1699], ["Ga", 0.6667, 0.1667, 0.1699], ["Ga", 0.8333, 0.5, 0.1699], ["Ga", 0.0, 0.8333, 0.1699], ["Ga", 1.0, 0.3333, 0.1699], ["N", 0.0, 0.5, 0.1839], ["N", 0.1667, 0.8333, 0.1839], ["N", 0.0, 0.0, 0.1839], ["N", 0.1667, 0.3333, 0.1839], ["N", 0.3333, 0.6667, 0.1839], ["N", 0.3333, 0.1667, 0.1839], ["N", 0.5, 0.5, 0.1839], ["N", 0.6667, 0.8333, 0.1839], ["N", 0.5, 0.0, 0.1839], ["N", 0.6667, 0.3333, 0.1839], ["N", 0.8333, 0.6667, 0.1839], ["N", 0.8333, 0.1667, 0.1839], ["Ga", 0.0, 0.5, 0.2265], ["Ga", 0.1667, 0.8333, 0.2265], ["Ga", 0.0, 0.0, 0.2265], ["Ga", 0.1667, 0.3333, 0.2265], ["Ga", 0.3333, 0.6667, 0.2265], ["Ga", 0.3333, 0.1667, 0.2265], ["Ga", 0.5, 0.5, 0.2265], ["Ga", 0.6667, 0.8333, 0.2265], ["Ga", 0.5, 0.0, 0.2265], ["Ga", 0.6667, 0.3333, 0.2265], ["Ga", 0.8333, 0.6667, 0.2265], ["Ga", 0.8333, 0.1667, 0.2265], ["N", 0.1667, 0.6667, 0.2405], ["N", 0.3333, 1.0, 0.2405], ["N", 0.1667, 0.1667, 0.2405], ["N", 0.3333, 0.5, 0.2405], ["N", 0.5, 0.8333, 0.2405], ["N", 0.5, 0.3333, 0.2405], ["N", 0.6667, 0.6667, 0.2405], ["N", 0.8333, 1.0, 0.2405], ["N", 0.6667, 0.1667, 0.2405], ["N", 0.8333, 0.5, 0.2405], ["N", 0.0, 0.8333, 0.2405], ["N", 1.0, 0.3333, 0.2405], ["H", 0.3333, 1.0, 0.2627], ["H", 0.1667, 0.1667, 0.2627], ["H", 0.3333, 0.5, 0.2627], ["H", 0.5, 0.8333, 0.2627], ["H", 0.6667, 0.6667, 0.2627], ["H", 0.6667, 0.1667, 0.2627], ["H", 0.8333, 0.5, 0.2627], ["H", 0.0, 0.8333, 0.2627], ["H", 1.0, 0.3333, 0.2627], ["Lu", 0.4889, 0.6521, 0.674], ["O", 0.7174, 0.8976, 0.8788], ["Al", 0.1963, 0.7203, 0.9376], ["O", 0.5458, 0.4148, 0.851], ["Al", 0.2265, 0.7932, 0.7781], ["Al", 0.8133, 0.9736, 0.6638], ["O", 0.3222, 0.2431, 0.7198], ["O", 0.2918, 0.8201, 0.7028], ["O", 0.5237, 0.7644, 0.8156], ["O", 0.6638, 0.6514, 0.7024], ["O", 0.6744, 0.6162, 0.8817], ["O", 0.0922, 0.9048, 0.8169], ["O", 0.3251, 0.4805, 0.6985], ["Al", 0.9143, 0.162, 0.7098], ["O", 0.7366, 0.438, 0.6886], ["O", 0.2627, 0.5673, 0.8088], ["Al", 0.2926, 0.8701, 0.8758], ["O", 0.2361, 0.2272, 0.9015], ["O", 0.6341, 0.2154, 0.7534], ["Al", 0.5326, 0.8066, 0.8806], ["O", 0.7221, 0.6613, 0.8162], ["Al", 0.4322, 0.6262, 0.9388], ["O", 0.1395, 0.9496, 0.9133], ["Al", 0.2766, 0.0213, 0.8226], ["O", 0.8318, 0.9442, 0.8181], ["Al", 0.7065, 0.3116, 0.7204], ["O", 0.5541, 0.5158, 0.6515], ["O", 0.0064, 0.7076, 0.6961], ["Lu", 0.3402, 0.0389, 0.937], ["O", 0.4566, 0.6388, 0.8675], ["O", 0.9091, 0.177, 0.9611], ["O", 0.7068, 0.3475, 0.9581], ["Lu", 0.9857, 0.5184, 0.8813], ["O", 0.4922, 0.9955, 0.9604], ["O", 0.6799, 0.0926, 0.9149], ["O", 0.0569, 0.4408, 0.8468], ["O", 0.0731, 0.4049, 0.907], ["O", 0.8743, 0.5608, 0.8458], ["O", 0.713, 0.9201, 0.9591], ["O", 0.2825, 0.9559, 0.7494], ["O", 0.0843, 0.2265, 0.6935], ["O", 0.8627, 0.4645, 0.7318], ["O", 0.0788, 0.0924, 0.8566], ["Al", 0.9777, 0.9493, 0.8347], ["Al", 0.5916, 0.9467, 0.9393], ["O", 0.0087, 0.9731, 0.9629], ["O", 0.9203, 0.1821, 0.7472], ["Al", 0.6134, 0.7104, 0.7337], ["O", 0.9445, 0.1142, 0.9107], ["O", 0.6622, 0.8327, 0.6493], ["Al", 0.7979, 0.0772, 0.8908], ["O", 0.1888, 0.3492, 0.9576], ["Al", 0.3478, 0.5496, 0.7764], ["Al", 0.8913, 0.0071, 0.9428], ["Al", 0.1567, 0.4137, 0.6852], ["O", 0.8651, 0.843, 0.9216], ["Al", 0.0288, 0.531, 0.7452], ["Al", 0.4805, 0.4929, 0.8798], ["O", 0.1664, 0.8339, 0.9611], ["Al", 0.0116, 0.8305, 0.6694], ["O", 0.0268, 0.443, 0.7771], ["Al", 0.022, 0.7306, 0.8363], ["O", 0.3444, 0.1879, 0.8107], ["O", 0.3171, 0.6969, 0.7609], ["O", 0.5164, 0.7861, 0.9187], ["O", 0.1399, 0.7297, 0.8628], ["Al", 0.3982, 0.7983, 0.7295], ["Al", 0.4967, 0.9089, 0.8215], ["Al", 0.3934, 0.5796, 0.8319], ["Al", 0.0882, 0.52, 0.8129], ["O", 0.3434, 0.7039, 0.6515], ["O", 0.0963, 0.7116, 0.7492], ["Al", 0.2985, 0.3099, 0.9348], ["O", 0.8159, 0.9893, 0.7008], ["O", 0.6347, 0.2538, 0.6482], ["Al", 0.4759, 0.1524, 0.6683], ["Al", 0.2054, 0.1492, 0.6924], ["O", 0.446, 0.9901, 0.6524], ["Al", 0.0304, 0.3364, 0.9427], ["O", 0.8056, 0.4045, 0.9091], ["O", 0.2191, 0.3832, 0.7588], ["O", 0.5158, 0.7652, 0.7121], ["O", 0.0948, 0.6802, 0.8057], ["O", 0.4922, 0.187, 0.9116], ["Lu", 0.0986, 0.2927, 0.8711], ["Al", 0.7925, 0.2696, 0.6629], ["Al", 0.7018, 0.5657, 0.6752], ["O", 0.1554, 0.8284, 0.6493], ["Al", 0.7172, 0.5649, 0.8465], ["O", 0.2847, 0.0173, 0.862], ["O", 0.4729, 0.5547, 0.7488], ["Al", 0.1519, 0.84, 0.7207], ["O", 0.9303, 0.4439, 0.655], ["O", 0.8052, 0.2389, 0.6999], ["O", 0.9945, 0.4641, 0.9607], ["O", 0.5249, 0.629, 0.9691], ["O", 0.4149, 0.4809, 0.9176], ["O", 0.3146, 0.4001, 0.8527], ["Al", 0.6889, 0.785, 0.8024], ["Al", 0.1754, 0.0653, 0.8844], ["Al", 0.873, 0.5086, 0.9426], ["O", 0.3261, 0.1684, 0.6579], ["O", 0.5158, 0.9612, 0.7429], ["O", 0.0764, 0.4919, 0.7071], ["O", 0.6631, 0.0475, 0.8088], ["O", 0.8226, 0.1354, 0.6483], ["O", 0.1249, 0.9645, 0.6976], ["Al", 0.046, 0.2931, 0.7726], ["O", 0.8483, 0.6825, 0.6524], ["Al", 0.3042, 0.8282, 0.6649], ["O", 0.9233, 0.8115, 0.8599], ["Al", 0.0049, 0.827, 0.9396], ["Lu", 0.7067, 0.0516, 0.7627], ["Al", 0.4617, 0.0873, 0.7403], ["Al", 0.4047, 0.3482, 0.8258], ["Al", 0.3417, 0.4009, 0.7307], ["O", 0.3155, 0.8451, 0.9124], ["O", 0.8553, 0.1725, 0.8593], ["O", 0.6871, 0.827, 0.7642], ["O", 0.1661, 0.4155, 0.6476], ["Al", 0.8, 0.7918, 0.8872], ["O", 0.9835, 0.2117, 0.8052], ["O", 0.8755, 0.6582, 0.9604], ["Al", 0.8337, 0.1062, 0.8245], ["O", 0.3394, 0.212, 0.9597], ["O", 0.0276, 0.6509, 0.9213], ["O", 0.4564, 0.8895, 0.8601], ["Al", 0.66, 0.2524, 0.9228], ["O", 0.2975, 0.6537, 0.9556], ["O", 0.9659, 0.9615, 0.6517], ["O", 0.5204, 0.1718, 0.7049], ["O", 0.4342, 0.4918, 0.8036], ["Al", 0.9322, 0.5231, 0.6935], ["O", 0.3519, 0.9194, 0.8064]]}, "structure_after_r2scan": {"lattice_angstrom": [[9.567, 5.524, 0.0], [-9.567, 5.524, 0.0], [0.0, 0.0, 45.857]], "sites_fractional": [["Ga", 0.991, 0.4906, 0.6156], ["Ga", 0.1605, 0.8305, 0.6092], ["Ga", 0.9938, 0.9949, 0.6114], ["Ga", 0.1627, 0.3414, 0.6132], ["Ga", 0.3258, 0.6629, 0.6123], ["Ga", 0.3229, 0.1649, 0.615], ["Ga", 0.5048, 0.4991, 0.6126], ["Ga", 0.6593, 0.8291, 0.6096], ["Ga", 0.4927, 0.9978, 0.612], ["Ga", 0.6586, 0.3245, 0.6099], ["Ga", 0.83, 0.6665, 0.6122], ["Ga", 0.8297, 0.1592, 0.6079], ["N", 0.1563, 0.658, 0.5989], ["N", 0.3275, 0.0022, 0.5979], ["N", 0.1605, 0.1687, 0.6004], ["N", 0.3379, 0.5021, 0.5986], ["N", 0.4924, 0.8323, 0.5975], ["N", 0.4918, 0.3268, 0.5988], ["N", 0.6656, 0.6653, 0.597], ["N", 0.8298, 0.9937, 0.5963], ["N", 0.6609, 0.1588, 0.5964], ["N", 0.8269, 0.4962, 0.5991], ["N", 0.9954, 0.8311, 0.5969], ["N", 0.9933, 0.3315, 0.5972], ["Ga", 0.1648, 0.6642, 0.5557], ["Ga", 0.3333, 0.0014, 0.5554], ["Ga", 0.1665, 0.1676, 0.5563], ["Ga", 0.3347, 0.5008, 0.5559], ["Ga", 0.4988, 0.8336, 0.5552], ["Ga", 0.4982, 0.3324, 0.5556], ["Ga", 0.6668, 0.6662, 0.555], ["Ga", 0.8332, 0.9989, 0.5543], ["Ga", 0.6655, 0.1651, 0.5544], ["Ga", 0.8335, 0.5, 0.556], ["Ga", 0.9988, 0.8328, 0.5548], ["Ga", 0.9999, 0.3344, 0.5552], ["N", 0.0, 0.5, 0.5413], ["N", 0.1667, 0.8333, 0.5413], ["N", 0.0, 0.0, 0.5413], ["N", 0.1667, 0.3333, 0.5413], ["N", 0.3333, 0.6667, 0.5413], ["N", 0.3333, 0.1667, 0.5413], ["N", 0.5, 0.5, 0.5413], ["N", 0.6667, 0.8333, 0.5413], ["N", 0.5, 0.0, 0.5413], ["N", 0.6667, 0.3333, 0.5413], ["N", 0.8333, 0.6667, 0.5413], ["N", 0.8333, 0.1667, 0.5413], ["Ga", 0.0, 0.5, 0.4986], ["Ga", 0.1667, 0.8333, 0.4986], ["Ga", 0.0, 0.0, 0.4986], ["Ga", 0.1667, 0.3333, 0.4986], ["Ga", 0.3333, 0.6667, 0.4986], ["Ga", 0.3333, 0.1667, 0.4986], ["Ga", 0.5, 0.5, 0.4986], ["Ga", 0.6667, 0.8333, 0.4986], ["Ga", 0.5, 0.0, 0.4986], ["Ga", 0.6667, 0.3333, 0.4986], ["Ga", 0.8333, 0.6667, 0.4986], ["Ga", 0.8333, 0.1667, 0.4986], ["N", 0.1667, 0.6667, 0.4846], ["N", 0.3333, 1.0, 0.4846], ["N", 0.1667, 0.1667, 0.4846], ["N", 0.3333, 0.5, 0.4846], ["N", 0.5, 0.8333, 0.4846], ["N", 0.5, 0.3333, 0.4846], ["N", 0.6667, 0.6667, 0.4846], ["N", 0.8333, 1.0, 0.4846], ["N", 0.6667, 0.1667, 0.4846], ["N", 0.8333, 0.5, 0.4846], ["N", 0.0, 0.8333, 0.4846], ["N", 1.0, 0.3333, 0.4846], ["Ga", 0.1667, 0.6667, 0.4419], ["Ga", 0.3333, 1.0, 0.4419], ["Ga", 0.1667, 0.1667, 0.4419], ["Ga", 0.3333, 0.5, 0.4419], ["Ga", 0.5, 0.8333, 0.4419], ["Ga", 0.5, 0.3333, 0.4419], ["Ga", 0.6667, 0.6667, 0.4419], ["Ga", 0.8333, 1.0, 0.4419], ["Ga", 0.6667, 0.1667, 0.4419], ["Ga", 0.8333, 0.5, 0.4419], ["Ga", 0.0, 0.8333, 0.4419], ["Ga", 1.0, 0.3333, 0.4419], ["N", 0.0, 0.5, 0.428], ["N", 0.1667, 0.8333, 0.428], ["N", 0.0, 0.0, 0.428], ["N", 0.1667, 0.3333, 0.428], ["N", 0.3333, 0.6667, 0.428], ["N", 0.3333, 0.1667, 0.428], ["N", 0.5, 0.5, 0.428], ["N", 0.6667, 0.8333, 0.428], ["N", 0.5, 0.0, 0.428], ["N", 0.6667, 0.3333, 0.428], ["N", 0.8333, 0.6667, 0.428], ["N", 0.8333, 0.1667, 0.428], ["Ga", 0.0, 0.5, 0.3853], ["Ga", 0.1667, 0.8333, 0.3853], ["Ga", 0.0, 0.0, 0.3853], ["Ga", 0.1667, 0.3333, 0.3853], ["Ga", 0.3333, 0.6667, 0.3853], ["Ga", 0.3333, 0.1667, 0.3853], ["Ga", 0.5, 0.5, 0.3853], ["Ga", 0.6667, 0.8333, 0.3853], ["Ga", 0.5, 0.0, 0.3853], ["Ga", 0.6667, 0.3333, 0.3853], ["Ga", 0.8333, 0.6667, 0.3853], ["Ga", 0.8333, 0.1667, 0.3853], ["N", 0.1667, 0.6667, 0.3713], ["N", 0.3333, 1.0, 0.3713], ["N", 0.1667, 0.1667, 0.3713], ["N", 0.3333, 0.5, 0.3713], ["N", 0.5, 0.8333, 0.3713], ["N", 0.5, 0.3333, 0.3713], ["N", 0.6667, 0.6667, 0.3713], ["N", 0.8333, 1.0, 0.3713], ["N", 0.6667, 0.1667, 0.3713], ["N", 0.8333, 0.5, 0.3713], ["N", 0.0, 0.8333, 0.3713], ["N", 1.0, 0.3333, 0.3713], ["H", 0.3333, 1.0, 0.3491], ["H", 0.1667, 0.1667, 0.3491], ["H", 0.3333, 0.5, 0.3491], ["H", 0.5, 0.8333, 0.3491], ["H", 0.6667, 0.6667, 0.3491], ["H", 0.6667, 0.1667, 0.3491], ["H", 0.8333, 0.5, 0.3491], ["H", 0.0, 0.8333, 0.3491], ["H", 1.0, 0.3333, 0.3491], ["Ga", 0.0028, 0.4968, 0.0015], ["Ga", 0.1702, 0.8366, 0.0018], ["Ga", 0.0037, 0.998, 0.0027], ["Ga", 0.1708, 0.3343, 0.9998], ["Ga", 0.3342, 0.6645, 0.9979], ["Ga", 0.3378, 0.1813, 0.9999], ["Ga", 0.509, 0.5183, 0.0005], ["Ga", 0.6682, 0.8321, 0.997], ["Ga", 0.5029, 0.0023, 0.0009], ["Ga", 0.6736, 0.3358, 0.9982], ["Ga", 0.8423, 0.6679, 0.0004], ["Ga", 0.844, 0.1662, 0.9996], ["N", 0.1705, 0.6679, 0.0135], ["N", 0.338, 0.0101, 0.0132], ["N", 0.169, 0.1698, 0.0145], ["N", 0.3332, 0.5006, 0.0143], ["N", 0.5006, 0.8321, 0.0126], ["N", 0.5094, 0.3453, 0.0124], ["N", 0.6813, 0.6759, 0.0145], ["N", 0.8353, 0.9981, 0.0146], ["N", 0.6738, 0.1685, 0.0127], ["N", 0.8372, 0.4989, 0.0144], ["N", 0.0053, 0.8328, 0.0158], ["N", 0.0066, 0.3341, 0.0149], ["Ga", 0.1675, 0.6665, 0.0563], ["Ga", 0.334, 0.0018, 0.0563], ["Ga", 0.1669, 0.1676, 0.0568], ["Ga", 0.3326, 0.5, 0.0565], ["Ga", 0.5004, 0.8323, 0.0557], ["Ga", 0.5021, 0.3357, 0.0558], ["Ga", 0.6695, 0.6691, 0.0565], ["Ga", 0.8327, 0.9993, 0.0564], ["Ga", 0.6685, 0.1676, 0.0558], ["Ga", 0.8335, 0.4999, 0.0565], ["Ga", 0.9999, 0.8326, 0.0574], ["Ga", 0.0009, 0.333, 0.0569], ["N", 0.0, 0.5, 0.0706], ["N", 0.1667, 0.8333, 0.0706], ["N", 0.0, 0.0, 0.0706], ["N", 0.1667, 0.3333, 0.0706], ["N", 0.3333, 0.6667, 0.0706], ["N", 0.3333, 0.1667, 0.0706], ["N", 0.5, 0.5, 0.0706], ["N", 0.6667, 0.8333, 0.0706], ["N", 0.5, 0.0, 0.0706], ["N", 0.6667, 0.3333, 0.0706], ["N", 0.8333, 0.6667, 0.0706], ["N", 0.8333, 0.1667, 0.0706], ["Ga", 0.0, 0.5, 0.1133], ["Ga", 0.1667, 0.8333, 0.1133], ["Ga", 0.0, 0.0, 0.1133], ["Ga", 0.1667, 0.3333, 0.1133], ["Ga", 0.3333, 0.6667, 0.1133], ["Ga", 0.3333, 0.1667, 0.1133], ["Ga", 0.5, 0.5, 0.1133], ["Ga", 0.6667, 0.8333, 0.1133], ["Ga", 0.5, 0.0, 0.1133], ["Ga", 0.6667, 0.3333, 0.1133], ["Ga", 0.8333, 0.6667, 0.1133], ["Ga", 0.8333, 0.1667, 0.1133], ["N", 0.1667, 0.6667, 0.1272], ["N", 0.3333, 1.0, 0.1272], ["N", 0.1667, 0.1667, 0.1272], ["N", 0.3333, 0.5, 0.1272], ["N", 0.5, 0.8333, 0.1272], ["N", 0.5, 0.3333, 0.1272], ["N", 0.6667, 0.6667, 0.1272], ["N", 0.8333, 1.0, 0.1272], ["N", 0.6667, 0.1667, 0.1272], ["N", 0.8333, 0.5, 0.1272], ["N", 0.0, 0.8333, 0.1272], ["N", 1.0, 0.3333, 0.1272], ["Ga", 0.1667, 0.6667, 0.1699], ["Ga", 0.3333, 1.0, 0.1699], ["Ga", 0.1667, 0.1667, 0.1699], ["Ga", 0.3333, 0.5, 0.1699], ["Ga", 0.5, 0.8333, 0.1699], ["Ga", 0.5, 0.3333, 0.1699], ["Ga", 0.6667, 0.6667, 0.1699], ["Ga", 0.8333, 1.0, 0.1699], ["Ga", 0.6667, 0.1667, 0.1699], ["Ga", 0.8333, 0.5, 0.1699], ["Ga", 0.0, 0.8333, 0.1699], ["Ga", 1.0, 0.3333, 0.1699], ["N", 0.0, 0.5, 0.1839], ["N", 0.1667, 0.8333, 0.1839], ["N", 0.0, 0.0, 0.1839], ["N", 0.1667, 0.3333, 0.1839], ["N", 0.3333, 0.6667, 0.1839], ["N", 0.3333, 0.1667, 0.1839], ["N", 0.5, 0.5, 0.1839], ["N", 0.6667, 0.8333, 0.1839], ["N", 0.5, 0.0, 0.1839], ["N", 0.6667, 0.3333, 0.1839], ["N", 0.8333, 0.6667, 0.1839], ["N", 0.8333, 0.1667, 0.1839], ["Ga", 0.0, 0.5, 0.2265], ["Ga", 0.1667, 0.8333, 0.2265], ["Ga", 0.0, 0.0, 0.2265], ["Ga", 0.1667, 0.3333, 0.2265], ["Ga", 0.3333, 0.6667, 0.2265], ["Ga", 0.3333, 0.1667, 0.2265], ["Ga", 0.5, 0.5, 0.2265], ["Ga", 0.6667, 0.8333, 0.2265], ["Ga", 0.5, 0.0, 0.2265], ["Ga", 0.6667, 0.3333, 0.2265], ["Ga", 0.8333, 0.6667, 0.2265], ["Ga", 0.8333, 0.1667, 0.2265], ["N", 0.1667, 0.6667, 0.2405], ["N", 0.3333, 1.0, 0.2405], ["N", 0.1667, 0.1667, 0.2405], ["N", 0.3333, 0.5, 0.2405], ["N", 0.5, 0.8333, 0.2405], ["N", 0.5, 0.3333, 0.2405], ["N", 0.6667, 0.6667, 0.2405], ["N", 0.8333, 1.0, 0.2405], ["N", 0.6667, 0.1667, 0.2405], ["N", 0.8333, 0.5, 0.2405], ["N", 0.0, 0.8333, 0.2405], ["N", 1.0, 0.3333, 0.2405], ["H", 0.3333, 1.0, 0.2627], ["H", 0.1667, 0.1667, 0.2627], ["H", 0.3333, 0.5, 0.2627], ["H", 0.5, 0.8333, 0.2627], ["H", 0.6667, 0.6667, 0.2627], ["H", 0.6667, 0.1667, 0.2627], ["H", 0.8333, 0.5, 0.2627], ["H", 0.0, 0.8333, 0.2627], ["H", 1.0, 0.3333, 0.2627], ["Lu", 0.4869, 0.6579, 0.6745], ["O", 0.7138, 0.9026, 0.8793], ["Al", 0.1963, 0.7259, 0.9374], ["O", 0.5444, 0.421, 0.8506], ["Al", 0.2237, 0.799, 0.7784], ["Al", 0.8125, 0.9779, 0.6641], ["O", 0.3221, 0.2514, 0.7194], ["O", 0.2906, 0.8275, 0.7031], ["O", 0.5226, 0.7717, 0.816], ["O", 0.6631, 0.6581, 0.7027], ["O", 0.6711, 0.6224, 0.8814], ["O", 0.089, 0.9108, 0.8171], ["O", 0.3216, 0.4872, 0.6987], ["Al", 0.9116, 0.1664, 0.7099], ["O", 0.7346, 0.4438, 0.6889], ["O", 0.2613, 0.5743, 0.809], ["Al", 0.2898, 0.875, 0.8755], ["O", 0.2323, 0.2307, 0.9018], ["O", 0.631, 0.2218, 0.7536], ["Al", 0.5292, 0.8116, 0.8808], ["O", 0.7228, 0.6703, 0.8162], ["Al", 0.4296, 0.629, 0.9386], ["O", 0.1365, 0.9544, 0.9136], ["Al", 0.273, 0.0274, 0.8227], ["O", 0.8277, 0.9507, 0.8187], ["Al", 0.7042, 0.3172, 0.7207], ["O", 0.5511, 0.5198, 0.652], ["O", 0.0036, 0.7134, 0.6967], ["Lu", 0.3389, 0.0436, 0.9364], ["O", 0.4517, 0.6439, 0.8677], ["O", 0.9115, 0.1797, 0.9618], ["O", 0.7059, 0.3504, 0.9584], ["Lu", 0.9833, 0.5238, 0.881], ["O", 0.488, 0.9964, 0.9606], ["O", 0.6788, 0.0981, 0.9156], ["O", 0.0556, 0.4464, 0.8467], ["O", 0.0695, 0.4079, 0.9073], ["O", 0.8713, 0.5668, 0.846], ["O", 0.7108, 0.9246, 0.9597], ["O", 0.2807, 0.9634, 0.7498], ["O", 0.0823, 0.2321, 0.6938], ["O", 0.8607, 0.4694, 0.732], ["O", 0.0753, 0.0978, 0.8567], ["Al", 0.9738, 0.9545, 0.8348], ["Al", 0.5895, 0.9504, 0.9395], ["O", 0.004, 0.9723, 0.9634], ["O", 0.9183, 0.1893, 0.7471], ["Al", 0.6124, 0.7174, 0.7341], ["O", 0.9405, 0.1151, 0.911], ["O", 0.6613, 0.8372, 0.6495], ["Al", 0.7959, 0.0823, 0.891], ["O", 0.1891, 0.3541, 0.9579], ["Al", 0.3462, 0.5567, 0.7764], ["Al", 0.8888, 0.0083, 0.9429], ["Al", 0.1535, 0.4191, 0.6853], ["O", 0.8606, 0.8436, 0.922], ["Al", 0.0271, 0.5381, 0.7453], ["Al", 0.4784, 0.4983, 0.8794], ["O", 0.1663, 0.8384, 0.9612], ["Al", 0.0102, 0.8353, 0.6698], ["O", 0.0263, 0.4503, 0.777], ["Al", 0.0187, 0.7362, 0.8362], ["O", 0.3412, 0.1938, 0.8108], ["O", 0.3161, 0.704, 0.7612], ["O", 0.5141, 0.7902, 0.919], ["O", 0.1362, 0.7352, 0.8629], ["Al", 0.3971, 0.8049, 0.7298], ["Al", 0.4938, 0.915, 0.8217], ["Al", 0.3919, 0.5865, 0.8319], ["Al", 0.0869, 0.5266, 0.8129], ["O", 0.3405, 0.7084, 0.6518], ["O", 0.094, 0.7183, 0.7495], ["Al", 0.2978, 0.3144, 0.9347], ["O", 0.8151, 0.9939, 0.7009], ["O", 0.6339, 0.2584, 0.6485], ["Al", 0.475, 0.1572, 0.6685], ["Al", 0.2044, 0.1555, 0.6925], ["O", 0.4449, 0.9944, 0.6526], ["Al", 0.0295, 0.3393, 0.9428], ["O", 0.8042, 0.4106, 0.9093], ["O", 0.2173, 0.3887, 0.7591], ["O", 0.5141, 0.7713, 0.7123], ["O", 0.0925, 0.6861, 0.8059], ["O", 0.4921, 0.1948, 0.9119], ["Lu", 0.0972, 0.2986, 0.8709], ["Al", 0.791, 0.2734, 0.6632], ["Al", 0.6996, 0.5712, 0.6755], ["O", 0.1536, 0.8327, 0.6495], ["Al", 0.7146, 0.5709, 0.8461], ["O", 0.2809, 0.0222, 0.8621], ["O", 0.4706, 0.5613, 0.7488], ["Al", 0.1503, 0.8474, 0.7212], ["O", 0.9283, 0.4475, 0.6551], ["O", 0.8026, 0.2436, 0.7001], ["O", 0.9914, 0.4649, 0.9611], ["O", 0.5189, 0.6296, 0.9693], ["O", 0.4139, 0.4847, 0.9174], ["O", 0.3136, 0.4059, 0.8526], ["Al", 0.687, 0.7919, 0.8025], ["Al", 0.1711, 0.0694, 0.8845], ["Al", 0.8726, 0.512, 0.9428], ["O", 0.325, 0.1721, 0.6578], ["O", 0.5142, 0.967, 0.7435], ["O", 0.0747, 0.4987, 0.7071], ["O", 0.659, 0.0552, 0.8095], ["O", 0.8215, 0.1392, 0.6486], ["O", 0.1237, 0.9709, 0.6978], ["Al", 0.0434, 0.2995, 0.7725], ["O", 0.8466, 0.6866, 0.6527], ["Al", 0.3023, 0.8334, 0.6654], ["O", 0.9218, 0.8184, 0.8603], ["Al", 0.0024, 0.8291, 0.9395], ["Lu", 0.7054, 0.0624, 0.7636], ["Al", 0.4597, 0.0925, 0.7404], ["Al", 0.4038, 0.3553, 0.8254], ["Al", 0.3393, 0.4077, 0.7308], ["O", 0.3138, 0.8502, 0.912], ["O", 0.8535, 0.1786, 0.8598], ["O", 0.686, 0.8343, 0.7644], ["O", 0.1639, 0.4186, 0.6477], ["Al", 0.797, 0.7969, 0.8872], ["O", 0.9761, 0.217, 0.8047], ["O", 0.875, 0.6606, 0.9609], ["Al", 0.8296, 0.1127, 0.8249], ["O", 0.3367, 0.2152, 0.96], ["O", 0.0266, 0.6552, 0.9217], ["O", 0.4541, 0.8956, 0.8603], ["Al", 0.6597, 0.2583, 0.9228], ["O", 0.2952, 0.6574, 0.9556], ["O", 0.9646, 0.9651, 0.6519], ["O", 0.519, 0.1758, 0.7049], ["O", 0.4331, 0.4997, 0.8036], ["Al", 0.9293, 0.5286, 0.6938], ["O", 0.3483, 0.9245, 0.8068]]}, "definitions": "The barrier for holes is the channel's valence edge less the insulator's, and that for electrons is the insulator's conduction edge less the channel's. By our own rule, the glass's valence edge passes over one filled level for every 20 anions, which in oxides usually puts it 0.2 to 0.7 eV under the highest, and with nitrogen can put it further. Its conduction edge passes over up to as many empty levels that are spread over fewer than ten atoms.", "run_times": ["r²SCAN and HSE06 on the channel's crystal (4 atoms): 11 s on 16 vCPUs (Intel Xeon).", "melt, quench and vibrations of the glass with PET-MAD, 6 runs (120 atoms): 3,182 to 3,355 s each on 4 vCPUs (AMD EPYC).", "r²SCAN relaxation of the glass in the DFT code, 6 runs (120 atoms): 124 to 582 s each on 16 vCPUs (AMD EPYC, Intel Xeon).", "levels of the glass in the DFT code, once with HSE06 and twice with dielectric-dependent PBE0, 6 runs (120 atoms): 195 to 368 s each on 16 vCPUs (AMD EPYC, Intel Xeon).", "melt and quench of the insulator on the channel with PET-MAD, 10 runs (302 atoms): 907 to 1,875 s each on 16 vCPUs (AMD EPYC, Intel Xeon).", "r²SCAN relaxation of the stack in the DFT code, 10 runs (392 atoms): 325 to 729 s each on 16 vCPUs (AMD EPYC, Intel Xeon)."]}